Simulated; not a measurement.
{"material": "CoSi₂ on CdSe(0001)", "family": "semiconductors under one contact", "design": {"semiconductor": "CdSe", "face": "(0001)", "contact": "CoSi2"}, "name": "CoSi₂ on CdSe(0001)", "semiconductor": "CdSe", "semiconductor_face": "(0001)", "contact": "CoSi2", "contact_structure": "fluorite type", "contact_space_group": "Fm-3m", "spin": "none, so any magnetic order is left out", "terminating_element": null, "segregated_element": null, "method": "Periodic cells of alternating semiconductor and contact, each with two interfaces and its own orientation of the contact, which takes the strain. The learned potential PET-MAD chose each cell's endings and arrangement. Our DFT code then relaxed all but the semiconductor's middle in r²SCAN (PAW, 480 eV). A barrier joins r²SCAN's Fermi level to the bulk's HSE06 band edges through the electrostatic potential in that middle, with spin–orbit coupling in the valence edge. It is the named face's, and the interface energy is the mean of that face's and the opposite one's. The interface energy is against the bulk semiconductor and the strained contact, whose strain energy is the learned potential's, at the chemical potentials given, which are in the middle of any range that is left free, and against the pure element for any added atoms. That with no reservoir has each cell at the potentials that favour it least, of those that the two crystals allow. A relaxation has settled once its forces are under 0.12 eV/Å and the next step promises under 0.03 eV, or once they are under 0.35 eV/Å and two steps have gained under 0.03 eV.", "check_against_measurements": {"summary": "The calculated electron barriers were compared with 84 published values, for cleanly laid metals and a few silicides on 16 semiconductors, and their difference between two semiconductors under one contact was 0.42 eV off (root mean square), or 0.38 eV without two partly finished cases. Diamond, SiC, GaN and ZnO were then set aside, as their barriers had been 0.6 to 1.2 eV off in separate checks of changing the contact, and on the other eleven it was 0.30 eV off, against 0.58 eV for predicting none, with barriers that were 0.16 eV too low on average, and nearly 0.4 eV on ZnS, ZnTe and CdTe. The difference between two contacts on one III–V crystal was worse than predicting none, and so was that between two nitrides or other such compounds on Si or Ge. On Ge, counting a later comparison, six of the seven contacts that were calculated under 0.35 eV measure 0.49 to 0.60. The ordered alloys, InAs, GaSb, AlSb, AlP, BP, BAs, BeTe, CdSe, the polar faces of CdS, compound contacts on any of these but Si and Ge, hole barriers, interface energies and the effect of changing the face are unchecked.", "properties": {"electron barrier": {"bar": "missed, with an error in a change of 0.42 eV, against a bar of 0.40 and 1.50 for predicting no change, once two partly finished cases are counted", "least_change_taken_as_resolved": "0.45 eV"}}, "failed": {"a barrier's change between two contacts on one III–V crystal": "an error in a change of 0.22 eV, against a bar of 0.40 and 0.17 for predicting no change", "a barrier's change between two nitrides or other such compounds on Si or Ge": "an error in a change of 0.36 eV, against a bar of 0.40 and 0.26 for predicting no change"}}, "notes": ["on this polar face the barrier is rough, as the potential's slope in the semiconductor's middle is followed in a straight line to the face", "every interface is clean and at 0 K; the search lets the outer 3 to 4 Å of each crystal mix, which for a reactive metal can take up most or all of the contact, as that may be only 11 Å thick", "the search is short and can miss the lowest arrangement, and the barriers have no image lowering or band bending", "the k-mesh is shifted to leave out the zone's centre, so states at a band's very edge aren't sampled; a negative barrier means that the Fermi level lies in the band, and its size is rough", "VASP supplied the band edges' small steps from the k-mesh to the true extrema, and the spin–orbit shift", "the search could add or remove outer atoms, so the element that meets the contact needn't be the one that usually ends this face"], "caution": "Some of these results are doubtful; see the notes after them.", "electron_barrier_eV": 0.35, "hole_barrier_eV": 1.06, "hse06_band_gap_eV": 1.41, "interface_energy_J_per_m2": 1.48, "interface_energy_with_no_reservoir_J_per_m2": 2.24, "values_are": "means over the cells", "cells_without_a_result": 0, "barrier_standard_error_eV": 0.1, "barrier_standard_error_is": "from the 0.14 eV by which such a contact's cells usually scatter", "chemical_potentials_against_the_elements_eV": {"Cd": -0.76, "Se": -0.76, "Co": -0.62, "Si": -0.31}, "cells": [{"contact_face": "(111)", "contact_strains_percent": [0.1, 0.1], "area_angstrom2": 49.1, "formula": "Cd20Co20Se24Si36", "electron_barrier_eV": 0.32, "hole_barrier_eV": 1.09, "interface_energy_J_per_m2": 1.34, "rough_electron_barrier_at_the_opposite_face_eV": 0.47, "depth_of_the_deepest_atom_whose_bonding_differs_from_the_bulks_angstrom": 3.5, "k_mesh": [4, 4, 1], "largest_force_eV_per_angstrom": 0.082, "relaxation_settled": true, "thickest_mixed_layer_angstrom": 0.0, "contact_atoms": 56, "contact_atoms_over_3.6_angstrom_from_the_semiconductors": 40, "structure_from_the_learned_potential": {"lattice_angstrom": [[0.0, 7.528, 0.0], [-6.519, -3.764, 0.0], [1.875, -0.333, 39.713]], "species": ["Si", "Si", "Si", "Si", "Si", "Si", "Si", "Si", "Co", "Co", "Co", "Co", "Si", "Si", "Si", "Si", "Se", "Se", "Cd", "Cd", "Se", "Se", "Se", "Cd", "Cd", "Cd", "Se", "Se", "Se", "Cd", "Cd", "Cd", "Se", "Se", "Se", "Cd", "Cd", "Cd", "Se", "Se", "Se", "Cd", "Cd", "Cd", "Se", "Se", "Se", "Cd", "Cd", "Cd", "Se", "Se", "Se", "Cd", "Cd", "Cd", "Se", "Se", "Se", "Se", "Co", "Co", "Co", "Co", "Si", "Si", "Si", "Si", "Si", "Si", "Si", "Si", "Co", "Co", "Co", "Co", "Si", "Si", "Si", "Si", "Si", "Si", "Si", "Si", "Co", "Co", "Co", "Co", "Si", "Si", "Si", "Si", "Si", "Si", "Si", "Si", "Co", "Co", "Co", "Co"], "cartesian_positions_angstrom": [[-1.935, 1.66, -16.865], [-1.933, 5.418, -16.826], [-5.195, -0.207, -16.785], [-5.203, 3.562, -16.772], [-0.841, -0.234, -15.32], [-0.852, 3.53, -15.321], [-4.141, 1.71, -15.277], [-4.129, -2.086, -15.268], [-1.943, 1.608, -14.611], [-1.924, 5.356, -14.532], [-5.198, -0.2, -14.383], [-5.228, 3.578, -14.332], [-2.991, -0.23, -13.924], [-6.288, 1.658, -13.899], [-6.328, -2.046, -13.872], [-3.024, 3.513, -13.836], [-2.013, 2.116, -12.251], [-2.136, 5.936, -12.216], [-4.958, -0.08, -11.822], [-6.045, 3.555, -11.798], [-4.404, 0.029, -9.309], [-6.474, 3.792, -9.261], [-2.18, 3.784, -9.428], [-6.637, -1.17, -8.4], [-2.177, 6.191, -8.445], [-4.236, 2.579, -8.4], [-6.519, -1.255, -5.757], [-2.173, 6.273, -5.757], [-4.346, 2.509, -5.757], [-4.346, 0.0, -4.877], [0.0, 0.0, -4.877], [-2.173, 3.764, -4.877], [-4.346, 0.0, -2.212], [0.0, 0.0, -2.212], [-2.173, 3.764, -2.212], [-6.519, -1.255, -1.332], [-2.173, 6.273, -1.332], [-4.346, 2.509, -1.332], [-6.519, -1.255, 1.332], [-2.173, 6.273, 1.332], [-4.346, 2.509, 1.332], [-4.346, 0.0, 2.212], [0.0, 0.0, 2.212], [-2.173, 3.764, 2.212], [-4.346, 0.0, 4.877], [0.0, 0.0, 4.877], [-2.173, 3.764, 4.877], [-6.519, -1.255, 5.757], [-2.173, 6.273, 5.757], [-4.346, 2.509, 5.757], [-6.5, -1.274, 8.433], [-2.231, 6.273, 8.431], [-4.356, 2.561, 8.431], [-4.375, 0.039, 9.305], [-2.158, 3.771, 9.272], [-6.554, 3.752, 9.301], [-4.407, -2.432, 11.825], [-1.227, 3.238, 11.85], [-4.387, 1.237, 11.85], [-1.081, -0.498, 11.848], [-2.232, 5.15, 12.926], [-5.446, 3.183, 12.929], [-5.542, -0.579, 12.933], [-2.23, 1.328, 12.946], [-3.359, -0.541, 13.744], [-0.048, 1.289, 13.749], [-0.06, 5.095, 13.758], [-3.289, 3.24, 13.742], [-2.228, 5.114, 15.201], [-5.474, 3.201, 15.206], [-5.508, -0.559, 15.207], [-2.229, 1.33, 15.21], [-0.056, 1.306, 16.022], [-0.061, 5.094, 16.028], [-3.336, -0.545, 16.015], [-3.297, 3.225, 16.013], [-4.401, 1.344, 16.757], [-1.133, 3.204, 16.772], [-4.402, 5.093, 16.764], [-1.159, 6.971, 16.775], [-0.062, 1.329, 18.326], [-3.32, -0.55, 18.318], [-0.064, 5.099, 18.327], [-3.313, 3.216, 18.316], [-1.155, 6.978, 19.09], [-4.404, 5.093, 19.065], [-1.147, 3.212, 19.084], [-4.405, 1.334, 19.056], [-5.486, -0.548, 19.825], [-2.239, 1.336, 19.846], [-5.49, 3.213, 19.828], [-2.236, 5.095, 19.851], [-1.153, 6.985, 21.384], [-4.404, 5.092, 21.357], [-1.146, 3.221, 21.378], [-4.406, 1.33, 21.348], [-2.248, 5.1, 22.172], [-5.479, 3.202, 22.129], [-2.258, 1.35, 22.163], [-5.475, -0.55, 22.124]]}, "structure_relaxed_in_r2scan": {"lattice_angstrom": [[0.0, 7.528, 0.0], [-6.519, -3.764, 0.0], [1.824, -0.406, 39.744]], "species": ["Si", "Si", "Si", "Si", "Si", "Si", "Si", "Si", "Co", "Co", "Co", "Co", "Si", "Si", "Si", "Si", "Se", "Se", "Cd", "Cd", "Se", "Se", "Se", "Cd", "Cd", "Cd", "Se", "Se", "Se", "Cd", "Cd", "Cd", "Se", "Se", "Se", "Cd", "Cd", "Cd", "Se", "Se", "Se", "Cd", "Cd", "Cd", "Se", "Se", "Se", "Cd", "Cd", "Cd", "Se", "Se", "Se", "Cd", "Cd", "Cd", "Se", "Se", "Se", "Se", "Co", "Co", "Co", "Co", "Si", "Si", "Si", "Si", "Si", "Si", "Si", "Si", "Co", "Co", "Co", "Co", "Si", "Si", "Si", "Si", "Si", "Si", "Si", "Si", "Co", "Co", "Co", "Co", "Si", "Si", "Si", "Si", "Si", "Si", "Si", "Si", "Co", "Co", "Co", "Co"], "cartesian_positions_angstrom": [[-1.928, 1.665, -16.873], [-1.929, 5.422, -16.835], [-5.189, -0.209, -16.795], [-5.194, 3.559, -16.775], [-0.835, -0.237, -15.35], [-0.847, 3.525, -15.356], [-4.124, 1.702, -15.311], [-4.115, -2.099, -15.297], [-1.943, 1.603, -14.608], [-1.92, 5.352, -14.53], [-5.199, -0.208, -14.412], [-5.225, 3.569, -14.327], [-2.996, -0.25, -13.938], [-6.289, 1.638, -13.936], [-6.338, -2.06, -13.894], [-3.021, 3.495, -13.836], [-1.981, 2.124, -12.236], [-2.164, 5.936, -12.196], [-4.924, -0.101, -11.854], [-6.11, 3.559, -11.82], [-4.413, 0.03, -9.324], [-6.482, 3.793, -9.264], [-2.188, 3.791, -9.37], [-6.626, -1.174, -8.398], [-2.185, 6.218, -8.445], [-4.262, 2.576, -8.398], [-6.519, -1.255, -5.757], [-2.173, 6.273, -5.757], [-4.346, 2.509, -5.757], [-4.346, 0.0, -4.877], [0.0, 0.0, -4.877], [-2.173, 3.764, -4.877], [-4.346, 0.0, -2.212], [0.0, 0.0, -2.212], [-2.173, 3.764, -2.212], [-6.519, -1.255, -1.332], [-2.173, 6.273, -1.332], [-4.346, 2.509, -1.332], [-6.519, -1.255, 1.332], [-2.173, 6.273, 1.332], [-4.346, 2.509, 1.332], [-4.346, 0.0, 2.212], [0.0, 0.0, 2.212], [-2.173, 3.764, 2.212], [-4.346, 0.0, 4.877], [0.0, 0.0, 4.877], [-2.173, 3.764, 4.877], [-6.519, -1.255, 5.757], [-2.173, 6.273, 5.757], [-4.346, 2.509, 5.757], [-6.494, -1.252, 8.413], [-2.217, 6.283, 8.414], [-4.358, 2.558, 8.412], [-4.359, 0.03, 9.342], [-2.169, 3.778, 9.286], [-6.54, 3.778, 9.3], [-4.366, -2.384, 11.814], [-1.193, 3.292, 11.837], [-4.361, 1.284, 11.835], [-1.054, -0.454, 11.837], [-2.199, 5.185, 12.95], [-5.43, 3.23, 12.943], [-5.505, -0.54, 12.951], [-2.203, 1.374, 12.946], [-3.322, -0.494, 13.763], [-0.023, 1.339, 13.765], [-0.024, 5.138, 13.777], [-3.261, 3.285, 13.762], [-2.206, 5.143, 15.199], [-5.459, 3.234, 15.201], [-5.486, -0.529, 15.208], [-2.206, 1.362, 15.199], [-0.039, 1.335, 16.051], [-0.04, 5.122, 16.055], [-3.31, -0.512, 16.04], [-3.278, 3.256, 16.035], [-4.38, 1.374, 16.757], [-1.115, 3.231, 16.776], [-4.382, 5.123, 16.765], [-1.138, 6.996, 16.784], [-0.082, 1.295, 18.348], [-3.337, -0.583, 18.34], [-0.082, 5.064, 18.348], [-3.334, 3.182, 18.336], [-1.17, 6.941, 19.099], [-4.42, 5.061, 19.07], [-1.167, 3.178, 19.09], [-4.422, 1.3, 19.062], [-5.509, -0.583, 19.836], [-2.256, 1.295, 19.86], [-5.507, 3.18, 19.845], [-2.255, 5.056, 19.866], [-1.2, 6.914, 21.409], [-4.441, 5.028, 21.376], [-1.192, 3.158, 21.395], [-4.445, 1.269, 21.361], [-2.289, 5.025, 22.178], [-5.523, 3.14, 22.141], [-2.296, 1.278, 22.167], [-5.521, -0.615, 22.128]]}}, {"contact_face": "(100)", "contact_strains_percent": [0.1, -3.6], "area_angstrom2": 81.8, "formula": "Cd35Co36Se41Si60", "electron_barrier_eV": 0.38, "hole_barrier_eV": 1.03, "interface_energy_J_per_m2": 1.63, "rough_electron_barrier_at_the_opposite_face_eV": -0.28, "k_mesh": [4, 4, 1], "largest_force_eV_per_angstrom": 0.08, "relaxation_settled": true, "thickest_mixed_layer_angstrom": 0.0, "contact_atoms": 96, "contact_atoms_over_3.6_angstrom_from_the_semiconductors": 75, "structure_from_the_learned_potential": {"lattice_angstrom": [[0.0, 7.528, 0.0], [-10.865, -3.764, 0.0], [-2.308, 1.382, 41.543]], "species": ["Co", "Co", "Co", "Co", "Co", "Co", "Si", "Si", "Si", "Si", "Si", "Si", "Si", "Si", "Si", "Si", "Si", "Si", "Co", "Co", "Co", "Co", "Co", "Co", "Se", "Se", "Se", "Se", "Se", "Cd", "Cd", "Cd", "Cd", "Cd", "Se", "Se", "Se", "Se", "Se", "Cd", "Cd", "Cd", "Cd", "Cd", "Se", "Se", "Se", "Se", "Se", "Cd", "Cd", "Cd", "Cd", "Cd", "Se", "Se", "Se", "Se", "Se", "Cd", "Cd", "Cd", "Cd", "Cd", "Se", "Se", "Se", "Se", "Se", "Cd", "Cd", "Cd", "Cd", "Cd", "Se", "Se", "Se", "Se", "Se", "Cd", "Cd", "Cd", "Cd", "Cd", "Se", "Se", "Se", "Se", "Se", "Cd", "Cd", "Cd", "Cd", "Cd", "Se", "Se", "Se", "Se", "Se", "Se", "Co", "Co", "Co", "Co", "Co", "Co", "Si", "Si", "Si", "Si", "Si", "Si", "Si", "Si", "Si", "Si", "Si", "Si", "Co", "Co", "Co", "Co", "Co", "Co", "Si", "Si", "Si", "Si", "Si", "Si", "Si", "Si", "Si", "Si", "Si", "Si", "Co", "Co", "Co", "Co", "Co", "Co", "Si", "Si", "Si", "Si", "Si", "Si", "Si", "Si", "Si", "Si", "Si", "Si", "Co", "Co", "Co", "Co", "Co", "Co", "Si", "Si", "Si", "Si", "Si", "Si", "Si", "Si", "Si", "Si", "Si", "Si"], "cartesian_positions_angstrom": [[-5.814, 0.75, -17.605], [-2.213, 0.744, -17.618], [-9.468, -3.013, -17.604], [-9.465, 0.755, -17.602], [-5.818, 4.52, -17.604], [-2.213, 4.524, -17.614], [-2.213, 6.401, -16.333], [-5.769, -1.13, -16.295], [-9.511, 2.634, -16.288], [-2.208, 2.632, -16.291], [-5.856, 2.633, -16.27], [-9.421, -1.131, -16.268], [-7.642, 4.507, -16.221], [-7.636, 0.743, -16.222], [-0.403, 4.502, -16.206], [-4.015, 4.502, -16.202], [-0.405, 0.748, -16.198], [-4.012, 0.747, -16.193], [-7.731, 2.622, -14.958], [-4.04, 2.624, -14.95], [-7.544, -1.141, -14.956], [-0.374, 2.625, -14.951], [-0.485, 6.386, -14.914], [-3.944, -1.143, -14.904], [-2.19, 6.203, -13.112], [-6.448, -1.244, -12.886], [-8.758, 2.524, -12.859], [-10.809, -1.152, -12.69], [-4.395, 2.62, -12.678], [-0.091, 0.077, -11.993], [-4.264, 0.09, -11.983], [-8.555, 0.052, -11.891], [-6.648, 3.82, -11.888], [-2.164, 3.804, -11.889], [-4.33, -0.008, -9.347], [-0.021, 7.52, -9.353], [-8.677, 0.008, -9.265], [-6.536, 3.773, -9.261], [-2.173, 3.782, -9.255], [-10.863, -1.266, -8.41], [-6.499, -1.241, -8.395], [-8.715, 2.523, -8.398], [-2.172, 6.288, -8.39], [-4.348, 2.5, -8.41], [-10.865, -1.255, -5.757], [-6.519, -1.255, -5.757], [-8.692, 2.509, -5.757], [-2.173, 6.273, -5.757], [-4.346, 2.509, -5.757], [-8.692, 0.0, -4.877], [-4.346, 0.0, -4.877], [-6.519, 3.764, -4.877], [0.0, 0.0, -4.877], [-2.173, 3.764, -4.877], [-8.692, 0.0, -2.212], [-4.346, 0.0, -2.212], [-6.519, 3.764, -2.212], [0.0, 0.0, -2.212], [-2.173, 3.764, -2.212], [-10.865, -1.255, -1.332], [-6.519, -1.255, -1.332], [-8.692, 2.509, -1.332], [-2.173, 6.273, -1.332], [-4.346, 2.509, -1.332], [-10.865, -1.255, 1.332], [-6.519, -1.255, 1.332], [-8.692, 2.509, 1.332], [-2.173, 6.273, 1.332], [-4.346, 2.509, 1.332], [-8.692, 0.0, 2.212], [-4.346, 0.0, 2.212], [-6.519, 3.764, 2.212], [0.0, 0.0, 2.212], [-2.173, 3.764, 2.212], [-8.692, 0.0, 4.877], [-4.346, 0.0, 4.877], [-6.519, 3.764, 4.877], [0.0, 0.0, 4.877], [-2.173, 3.764, 4.877], [-10.865, -1.255, 5.757], [-6.519, -1.255, 5.757], [-8.692, 2.509, 5.757], [-2.173, 6.273, 5.757], [-4.346, 2.509, 5.757], [-10.936, -1.218, 8.423], [-6.534, -1.279, 8.418], [-8.614, 2.571, 8.42], [-2.139, 6.267, 8.42], [-4.384, 2.567, 8.414], [-4.331, 0.025, 9.071], [-8.747, 0.037, 9.136], [-10.783, 3.797, 9.26], [-2.282, 3.807, 9.456], [-6.465, 3.836, 9.583], [-4.484, 4.035, 11.724], [-8.24, 4.031, 11.753], [-0.787, 4.026, 11.767], [-1.02, 0.256, 11.771], [-8.037, 0.252, 11.778], [-4.561, 0.252, 11.785], [-4.525, 2.142, 13.08], [-8.153, 2.139, 13.081], [-0.899, 2.139, 13.085], [-0.916, 5.907, 13.09], [-8.141, -1.62, 13.092], [-4.529, 5.908, 13.093], [-4.522, 4.019, 14.39], [-8.139, 4.019, 14.391], [-0.905, 4.021, 14.398], [-0.895, 0.259, 14.408], [-8.146, 0.261, 14.414], [-4.52, 0.262, 14.423], [-9.96, 2.141, 14.433], [-2.71, 2.143, 14.435], [-9.953, -1.623, 14.436], [-6.335, 2.144, 14.434], [-2.715, 5.904, 14.441], [-6.333, -1.624, 14.442], [-6.334, 4.02, 15.769], [-2.712, 4.02, 15.77], [-9.949, 4.021, 15.766], [-9.962, 0.258, 15.766], [-2.706, 0.26, 15.773], [-6.337, 0.261, 15.774], [-6.333, -1.625, 17.091], [-9.953, -1.624, 17.083], [-2.706, 2.14, 17.092], [-6.333, 2.141, 17.094], [-9.953, 2.14, 17.084], [-2.706, 5.903, 17.091], [-4.519, 0.257, 17.176], [-8.146, 0.257, 17.178], [-0.898, 4.02, 17.18], [-4.52, 4.02, 17.177], [-8.142, 4.02, 17.18], [-0.893, 0.256, 17.179], [-8.151, 2.137, 18.496], [-0.894, 5.9, 18.496], [-4.52, 5.9, 18.493], [-8.15, -1.627, 18.495], [-0.893, 2.137, 18.497], [-4.52, 2.137, 18.495], [-8.147, 0.254, 19.816], [-0.894, 4.018, 19.819], [-4.518, 4.019, 19.815], [-8.143, 4.019, 19.818], [-0.89, 0.254, 19.817], [-4.517, 0.254, 19.815], [-6.332, 2.137, 19.889], [-9.952, 2.136, 19.906], [-2.705, 5.899, 19.891], [-6.331, -1.629, 19.888], [-9.951, -1.628, 19.906], [-2.704, 2.137, 19.892], [-9.951, 4.016, 21.228], [-2.703, 0.252, 21.21], [-6.337, 0.252, 21.207], [-9.956, 0.253, 21.228], [-2.708, 4.018, 21.216], [-6.332, 4.018, 21.212], [-9.947, 2.134, 22.555], [-2.706, 5.9, 22.533], [-6.327, -1.628, 22.527], [-9.95, -1.629, 22.554], [-2.708, 2.134, 22.532], [-6.325, 2.134, 22.526], [-8.136, 4.016, 22.627], [-0.899, 0.252, 22.622], [-4.518, 0.252, 22.594], [-8.134, 0.252, 22.618], [-0.897, 4.017, 22.629], [-4.518, 4.017, 22.617]]}, "structure_relaxed_in_r2scan": {"lattice_angstrom": [[0.0, 7.528, 0.0], [-10.865, -3.764, 0.0], [-2.31, 1.388, 41.54]], "species": ["Co", "Co", "Co", "Co", "Co", "Co", "Si", "Si", "Si", "Si", "Si", "Si", "Si", "Si", "Si", "Si", "Si", "Si", "Co", "Co", "Co", "Co", "Co", "Co", "Se", "Se", "Se", "Se", "Se", "Cd", "Cd", "Cd", "Cd", "Cd", "Se", "Se", "Se", "Se", "Se", "Cd", "Cd", "Cd", "Cd", "Cd", "Se", "Se", "Se", "Se", "Se", "Cd", "Cd", "Cd", "Cd", "Cd", "Se", "Se", "Se", "Se", "Se", "Cd", "Cd", "Cd", "Cd", "Cd", "Se", "Se", "Se", "Se", "Se", "Cd", "Cd", "Cd", "Cd", "Cd", "Se", "Se", "Se", "Se", "Se", "Cd", "Cd", "Cd", "Cd", "Cd", "Se", "Se", "Se", "Se", "Se", "Cd", "Cd", "Cd", "Cd", "Cd", "Se", "Se", "Se", "Se", "Se", "Se", "Co", "Co", "Co", "Co", "Co", "Co", "Si", "Si", "Si", "Si", "Si", "Si", "Si", "Si", "Si", "Si", "Si", "Si", "Co", "Co", "Co", "Co", "Co", "Co", "Si", "Si", "Si", "Si", "Si", "Si", "Si", "Si", "Si", "Si", "Si", "Si", "Co", "Co", "Co", "Co", "Co", "Co", "Si", "Si", "Si", "Si", "Si", "Si", "Si", "Si", "Si", "Si", "Si", "Si", "Co", "Co", "Co", "Co", "Co", "Co", "Si", "Si", "Si", "Si", "Si", "Si", "Si", "Si", "Si", "Si", "Si", "Si"], "cartesian_positions_angstrom": [[-5.824, 0.745, -17.594], [-2.213, 0.741, -17.63], [-9.458, -3.018, -17.595], [-9.454, 0.752, -17.588], [-5.825, 4.516, -17.593], [-2.207, 4.519, -17.625], [-2.212, 6.397, -16.367], [-5.77, -1.132, -16.299], [-9.511, 2.634, -16.295], [-2.208, 2.626, -16.328], [-5.857, 2.629, -16.293], [-9.421, -1.136, -16.29], [-7.641, 4.502, -16.232], [-7.638, 0.739, -16.226], [-0.409, 4.495, -16.226], [-4.01, 4.493, -16.228], [-0.408, 0.752, -16.226], [-4.009, 0.752, -16.217], [-7.721, 2.617, -14.935], [-4.028, 2.627, -14.94], [-7.553, -1.152, -14.935], [-0.385, 2.624, -14.941], [-0.503, 6.384, -14.928], [-3.921, -1.15, -14.925], [-2.192, 6.227, -13.124], [-6.443, -1.24, -12.878], [-8.766, 2.529, -12.848], [-10.799, -1.146, -12.673], [-4.403, 2.623, -12.657], [-0.095, 0.08, -12.027], [-4.268, 0.088, -12.016], [-8.551, 0.061, -11.888], [-6.652, 3.83, -11.883], [-2.165, 3.826, -11.91], [-4.327, -0.007, -9.346], [-0.027, 7.522, -9.353], [-8.675, 0.008, -9.246], [-6.54, 3.773, -9.241], [-2.172, 3.78, -9.258], [-10.864, -1.271, -8.421], [-6.49, -1.237, -8.402], [-8.728, 2.527, -8.405], [-2.174, 6.288, -8.397], [-4.349, 2.496, -8.421], [-10.865, -1.255, -5.757], [-6.519, -1.255, -5.757], [-8.692, 2.509, -5.757], [-2.173, 6.273, -5.757], [-4.346, 2.509, -5.757], [-8.692, 0.0, -4.877], [-4.346, 0.0, -4.877], [-6.519, 3.764, -4.877], [0.0, 0.0, -4.877], [-2.173, 3.764, -4.877], [-8.692, 0.0, -2.212], [-4.346, 0.0, -2.212], [-6.519, 3.764, -2.212], [0.0, 0.0, -2.212], [-2.173, 3.764, -2.212], [-10.865, -1.255, -1.332], [-6.519, -1.255, -1.332], [-8.692, 2.509, -1.332], [-2.173, 6.273, -1.332], [-4.346, 2.509, -1.332], [-10.865, -1.255, 1.332], [-6.519, -1.255, 1.332], [-8.692, 2.509, 1.332], [-2.173, 6.273, 1.332], [-4.346, 2.509, 1.332], [-8.692, 0.0, 2.212], [-4.346, 0.0, 2.212], [-6.519, 3.764, 2.212], [0.0, 0.0, 2.212], [-2.173, 3.764, 2.212], [-8.692, 0.0, 4.877], [-4.346, 0.0, 4.877], [-6.519, 3.764, 4.877], [0.0, 0.0, 4.877], [-2.173, 3.764, 4.877], [-10.865, -1.255, 5.757], [-6.519, -1.255, 5.757], [-8.692, 2.509, 5.757], [-2.173, 6.273, 5.757], [-4.346, 2.509, 5.757], [-10.95, -1.221, 8.415], [-6.539, -1.284, 8.414], [-8.611, 2.564, 8.415], [-2.129, 6.259, 8.414], [-4.384, 2.562, 8.406], [-4.327, 0.015, 9.067], [-8.758, 0.028, 9.142], [-10.772, 3.798, 9.274], [-2.302, 3.808, 9.504], [-6.457, 3.83, 9.622], [-4.478, 4.038, 11.706], [-8.24, 4.031, 11.742], [-0.765, 4.025, 11.752], [-1.019, 0.257, 11.758], [-8.025, 0.257, 11.769], [-4.573, 0.258, 11.775], [-4.52, 2.146, 13.064], [-8.147, 2.142, 13.068], [-0.894, 2.139, 13.069], [-0.903, 5.907, 13.073], [-8.137, -1.617, 13.076], [-4.517, 5.909, 13.078], [-4.518, 4.021, 14.381], [-8.14, 4.023, 14.385], [-0.901, 4.021, 14.388], [-0.897, 0.26, 14.395], [-8.145, 0.263, 14.399], [-4.518, 0.265, 14.401], [-9.956, 2.141, 14.436], [-2.707, 2.14, 14.433], [-9.952, -1.624, 14.435], [-6.331, 2.142, 14.433], [-2.71, 5.904, 14.442], [-6.329, -1.623, 14.44], [-6.33, 4.021, 15.745], [-2.706, 4.02, 15.749], [-9.953, 4.022, 15.748], [-9.953, 0.258, 15.749], [-2.709, 0.26, 15.753], [-6.331, 0.26, 15.751], [-6.332, -1.626, 17.08], [-9.952, -1.625, 17.077], [-2.706, 2.142, 17.083], [-6.33, 2.142, 17.082], [-9.952, 2.14, 17.078], [-2.709, 5.902, 17.082], [-4.521, 0.258, 17.174], [-8.142, 0.258, 17.173], [-0.897, 4.021, 17.175], [-4.52, 4.021, 17.173], [-8.142, 4.022, 17.171], [-0.898, 0.257, 17.173], [-8.144, 2.141, 18.494], [-0.894, 5.903, 18.495], [-4.52, 5.903, 18.496], [-8.145, -1.625, 18.496], [-0.891, 2.14, 18.498], [-4.518, 2.14, 18.497], [-8.147, 0.257, 19.818], [-0.89, 4.021, 19.825], [-4.518, 4.021, 19.832], [-8.148, 4.021, 19.824], [-0.892, 0.257, 19.821], [-4.519, 0.257, 19.823], [-6.333, 2.139, 19.884], [-9.952, 2.138, 19.894], [-2.707, 5.901, 19.885], [-6.332, -1.626, 19.885], [-9.951, -1.625, 19.898], [-2.707, 2.138, 19.887], [-9.954, 4.019, 21.241], [-2.699, 0.255, 21.224], [-6.338, 0.256, 21.221], [-9.947, 0.258, 21.24], [-2.695, 4.021, 21.224], [-6.34, 4.02, 21.221], [-9.951, 2.138, 22.552], [-2.7, 5.899, 22.537], [-6.333, -1.63, 22.535], [-9.952, -1.626, 22.553], [-2.704, 2.142, 22.537], [-6.338, 2.141, 22.533], [-8.138, 4.019, 22.633], [-0.902, 0.254, 22.631], [-4.521, 0.254, 22.588], [-8.135, 0.253, 22.629], [-0.897, 4.02, 22.635], [-4.52, 4.02, 22.606]]}}], "notes_on_the_results": {"notes": ["in cells 1 and 2 the two interfaces together are rich in the semiconductor's anions, as the search could choose among a face's endings and add atoms; a real contact with fewer to draw on could have another barrier", "the search could add or remove atoms at the chemical potentials given, as if from a reservoir, and the interface energy includes what that gained; had the two crystals been their only source, with pure elements left over, the same cells would give 2.24 J/m², or less if those elements reacted in turn", "the calculated gap is 0.2 to 0.4 eV narrower than the measured one"]}, "run_times": ["structure search with the learned potential PET-MAD, 2 runs (100 to 172 atoms): 409 to 830 s each on 16 vCPUs (AMD EPYC, Intel Xeon).", "r²SCAN relaxation in our DFT code, 2 runs (100 to 172 atoms): 155 to 371 s each on 16 vCPUs (AMD EPYC, Intel Xeon).", "r²SCAN single point in our DFT code (100 atoms): 340 s on 16 vCPUs (AMD EPYC).", "r²SCAN single point in our DFT code (172 atoms): 230 s on 60 vCPUs (AMD EPYC)."]}